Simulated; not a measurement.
{"material": "amorphous Zr₀.₇Mg₀.₃O₁.₇ on GaN", "family": "amorphous insulators on GaN and silicon carbide", "design": {"channel": "GaN", "host": "Zr", "guest": "Mg", "share": 0.3, "nitrogen": 0}, "what": "one periodic stack of amorphous Zr₀.₇Mg₀.₃O₁.₇ and GaN(0001), with two interfaces", "formula": "Ga120Mg12Zr28H18N120O77", "method": "Quenched from the melt with the learned potential PET-MAD, and partly relaxed in r²SCAN with the channel's inner planes held. The barriers use this stack's line-up, HSE06 edges for the channel, and dielectric-dependent PBE0 edges for the vibrating glass. The channel is two mirrored halves, whose backs are capped with hydrogen and face each other across a gap.", "check_against_measurements": {"summary": "Barriers for holes were compared with 18 photoemission values from three groups, mostly of simple oxides on GaN. A change of insulator within one group's values was 0.63 eV off, against 1.03 eV for predicting no change, but among the metal oxides alone it was hardly better than predicting no change. Barriers for electrons failed the same check (1.6 eV off, no better than no change), and oxynitrides, the interface's own dipole and the other properties are unchecked.", "properties": {"barrier for holes": {"bar": "missed, with an error in a change of 0.63 eV, where 0.5 was allowed and predicting no change gives 1.03", "least_change_taken_as_resolved": "0.65 eV"}}, "failed": {"barrier for electrons": "an error in a change of 1.63 eV, against a bar of 0.50 and 1.60 for predicting no change"}}, "caveats": ["The hybrid's gaps of these glasses can miss those of real films by about 2 eV either way. Silica's is 9.9 eV against a measured 8.9 (Afanas'ev and Stesmans, 2000), and MgO's barriers on GaN are 2.3 eV for holes and 0.1 for electrons, against a measured 1.2 and 2.8 (Supardan and colleagues, 2019)."], "caution": "Some of these results are doubtful; see the notes after them.", "against_photoemission": "This very pair wasn't compared. In the check's ZrO₂ on GaN, the insulator's conduction edge over the channel's valence edge is 0.32 eV below one group's measured value, and the barrier for holes is 0.75 eV above one group's measured value. This design may miss by another amount.", "quench_ps": 13.8, "barriers_ev": {"electrons": 1.259, "holes": 1.303}, "r2scan_gap_at_one_k_point_ev": 2.427, "largest_force_left_ev_angstrom": 0.098, "structure_from_learned_potential": {"lattice_angstrom": [[9.567, 5.524, 0.0], [-9.567, 5.524, 0.0], [0.0, 0.0, 44.479]], "sites_fractional": [["Ga", 0.0007, 0.5038, 0.6316], ["Ga", 0.1697, 0.8358, 0.6291], ["Ga", 0.0054, 0.0024, 0.6319], ["Ga", 0.1703, 0.339, 0.6308], ["Ga", 0.3372, 0.6712, 0.6329], ["Ga", 0.3382, 0.1699, 0.6293], ["Ga", 0.502, 0.5041, 0.6317], ["Ga", 0.6706, 0.8366, 0.6308], ["Ga", 0.5019, 0.003, 0.6305], ["Ga", 0.6699, 0.3384, 0.6301], ["Ga", 0.8374, 0.6692, 0.6311], ["Ga", 0.8352, 0.1702, 0.6294], ["N", 0.1704, 0.6675, 0.6168], ["N", 0.3372, 0.0031, 0.6154], ["N", 0.1702, 0.1718, 0.6169], ["N", 0.3371, 0.5057, 0.6171], ["N", 0.5026, 0.8353, 0.6169], ["N", 0.5029, 0.3389, 0.6163], ["N", 0.6692, 0.6689, 0.617], ["N", 0.838, 0.0027, 0.6172], ["N", 0.6676, 0.17, 0.6159], ["N", 0.8359, 0.5034, 0.616], ["N", 0.0014, 0.8349, 0.616], ["N", 0.0033, 0.338, 0.6163], ["Ga", 0.1674, 0.6662, 0.5728], ["Ga", 0.3341, 0.0003, 0.5719], ["Ga", 0.1668, 0.1674, 0.5727], ["Ga", 0.334, 0.5011, 0.5729], ["Ga", 0.4999, 0.8331, 0.5728], ["Ga", 0.5005, 0.3344, 0.5724], ["Ga", 0.6669, 0.6666, 0.5729], ["Ga", 0.8342, 0.0002, 0.5728], ["Ga", 0.6665, 0.1671, 0.5723], ["Ga", 0.834, 0.5006, 0.5724], ["Ga", 0.9998, 0.8334, 0.5724], ["Ga", 0.0008, 0.3345, 0.5725], ["N", 0.0, 0.5, 0.558], ["N", 0.1667, 0.8333, 0.558], ["N", 0.0, 0.0, 0.558], ["N", 0.1667, 0.3333, 0.558], ["N", 0.3333, 0.6667, 0.558], ["N", 0.3333, 0.1667, 0.558], ["N", 0.5, 0.5, 0.558], ["N", 0.6667, 0.8333, 0.558], ["N", 0.5, 0.0, 0.558], ["N", 0.6667, 0.3333, 0.558], ["N", 0.8333, 0.6667, 0.558], ["N", 0.8333, 0.1667, 0.558], ["Ga", 0.0, 0.5, 0.514], ["Ga", 0.1667, 0.8333, 0.514], ["Ga", 0.0, 0.0, 0.514], ["Ga", 0.1667, 0.3333, 0.514], ["Ga", 0.3333, 0.6667, 0.514], ["Ga", 0.3333, 0.1667, 0.514], ["Ga", 0.5, 0.5, 0.514], ["Ga", 0.6667, 0.8333, 0.514], ["Ga", 0.5, 0.0, 0.514], ["Ga", 0.6667, 0.3333, 0.514], ["Ga", 0.8333, 0.6667, 0.514], ["Ga", 0.8333, 0.1667, 0.514], ["N", 0.1667, 0.6667, 0.4996], ["N", 0.3333, 1.0, 0.4996], ["N", 0.1667, 0.1667, 0.4996], ["N", 0.3333, 0.5, 0.4996], ["N", 0.5, 0.8333, 0.4996], ["N", 0.5, 0.3333, 0.4996], ["N", 0.6667, 0.6667, 0.4996], ["N", 0.8333, 1.0, 0.4996], ["N", 0.6667, 0.1667, 0.4996], ["N", 0.8333, 0.5, 0.4996], ["N", 0.0, 0.8333, 0.4996], ["N", 1.0, 0.3333, 0.4996], ["Ga", 0.1667, 0.6667, 0.4556], ["Ga", 0.3333, 1.0, 0.4556], ["Ga", 0.1667, 0.1667, 0.4556], ["Ga", 0.3333, 0.5, 0.4556], ["Ga", 0.5, 0.8333, 0.4556], ["Ga", 0.5, 0.3333, 0.4556], ["Ga", 0.6667, 0.6667, 0.4556], ["Ga", 0.8333, 1.0, 0.4556], ["Ga", 0.6667, 0.1667, 0.4556], ["Ga", 0.8333, 0.5, 0.4556], ["Ga", 0.0, 0.8333, 0.4556], ["Ga", 1.0, 0.3333, 0.4556], ["N", 0.0, 0.5, 0.4412], ["N", 0.1667, 0.8333, 0.4412], ["N", 0.0, 0.0, 0.4412], ["N", 0.1667, 0.3333, 0.4412], ["N", 0.3333, 0.6667, 0.4412], ["N", 0.3333, 0.1667, 0.4412], ["N", 0.5, 0.5, 0.4412], ["N", 0.6667, 0.8333, 0.4412], ["N", 0.5, 0.0, 0.4412], ["N", 0.6667, 0.3333, 0.4412], ["N", 0.8333, 0.6667, 0.4412], ["N", 0.8333, 0.1667, 0.4412], ["Ga", 0.0, 0.5, 0.3972], ["Ga", 0.1667, 0.8333, 0.3972], ["Ga", 0.0, 0.0, 0.3972], ["Ga", 0.1667, 0.3333, 0.3972], ["Ga", 0.3333, 0.6667, 0.3972], ["Ga", 0.3333, 0.1667, 0.3972], ["Ga", 0.5, 0.5, 0.3972], ["Ga", 0.6667, 0.8333, 0.3972], ["Ga", 0.5, 0.0, 0.3972], ["Ga", 0.6667, 0.3333, 0.3972], ["Ga", 0.8333, 0.6667, 0.3972], ["Ga", 0.8333, 0.1667, 0.3972], ["N", 0.1667, 0.6667, 0.3829], ["N", 0.3333, 1.0, 0.3829], ["N", 0.1667, 0.1667, 0.3829], ["N", 0.3333, 0.5, 0.3829], ["N", 0.5, 0.8333, 0.3829], ["N", 0.5, 0.3333, 0.3829], ["N", 0.6667, 0.6667, 0.3829], ["N", 0.8333, 1.0, 0.3829], ["N", 0.6667, 0.1667, 0.3829], ["N", 0.8333, 0.5, 0.3829], ["N", 0.0, 0.8333, 0.3829], ["N", 1.0, 0.3333, 0.3829], ["H", 0.3333, 1.0, 0.3599], ["H", 0.1667, 0.1667, 0.3599], ["H", 0.3333, 0.5, 0.3599], ["H", 0.5, 0.8333, 0.3599], ["H", 0.6667, 0.6667, 0.3599], ["H", 0.6667, 0.1667, 0.3599], ["H", 0.8333, 0.5, 0.3599], ["H", 0.0, 0.8333, 0.3599], ["H", 1.0, 0.3333, 0.3599], ["Ga", 0.0027, 0.4979, 0.0003], ["Ga", 0.1712, 0.8301, 0.0006], ["Ga", 0.0034, 0.9977, 0.0005], ["Ga", 0.166, 0.3275, 0.9979], ["Ga", 0.3364, 0.6646, 0.0015], ["Ga", 0.3369, 0.1655, 0.9995], ["Ga", 0.499, 0.4946, 0.002], ["Ga", 0.6673, 0.8312, 1.0], ["Ga", 0.504, 0.0016, 0.9999], ["Ga", 0.6693, 0.3342, 0.0014], ["Ga", 0.8342, 0.6665, 0.9994], ["Ga", 0.8348, 0.163, 0.0008], ["N", 0.1681, 0.6637, 0.0151], ["N", 0.3358, 0.9987, 0.0139], ["N", 0.1696, 0.1645, 0.0142], ["N", 0.3312, 0.4942, 0.0143], ["N", 0.5025, 0.8341, 0.0145], ["N", 0.5014, 0.3305, 0.0156], ["N", 0.6673, 0.6642, 0.0141], ["N", 0.8347, 0.9947, 0.0147], ["N", 0.6702, 0.167, 0.0148], ["N", 0.8376, 0.5024, 0.0143], ["N", 0.0023, 0.83, 0.014], ["N", 0.0027, 0.3315, 0.0138], ["Ga", 0.1666, 0.6662, 0.0586], ["Ga", 0.3339, 0.0002, 0.0581], ["Ga", 0.1674, 0.1669, 0.058], ["Ga", 0.3323, 0.4985, 0.0583], ["Ga", 0.5006, 0.8339, 0.0583], ["Ga", 0.5, 0.3325, 0.0589], ["Ga", 0.6672, 0.6667, 0.0583], ["Ga", 0.8335, 0.9991, 0.0584], ["Ga", 0.6672, 0.1666, 0.0584], ["Ga", 0.8342, 0.5008, 0.0583], ["Ga", 0.0002, 0.8328, 0.0581], ["Ga", 0.001, 0.3333, 0.058], ["N", 0.0, 0.5, 0.0728], ["N", 0.1667, 0.8333, 0.0728], ["N", 0.0, 0.0, 0.0728], ["N", 0.1667, 0.3333, 0.0728], ["N", 0.3333, 0.6667, 0.0728], ["N", 0.3333, 0.1667, 0.0728], ["N", 0.5, 0.5, 0.0728], ["N", 0.6667, 0.8333, 0.0728], ["N", 0.5, 0.0, 0.0728], ["N", 0.6667, 0.3333, 0.0728], ["N", 0.8333, 0.6667, 0.0728], ["N", 0.8333, 0.1667, 0.0728], ["Ga", 0.0, 0.5, 0.1168], ["Ga", 0.1667, 0.8333, 0.1168], ["Ga", 0.0, 0.0, 0.1168], ["Ga", 0.1667, 0.3333, 0.1168], ["Ga", 0.3333, 0.6667, 0.1168], ["Ga", 0.3333, 0.1667, 0.1168], ["Ga", 0.5, 0.5, 0.1168], ["Ga", 0.6667, 0.8333, 0.1168], ["Ga", 0.5, 0.0, 0.1168], ["Ga", 0.6667, 0.3333, 0.1168], ["Ga", 0.8333, 0.6667, 0.1168], ["Ga", 0.8333, 0.1667, 0.1168], ["N", 0.1667, 0.6667, 0.1312], ["N", 0.3333, 1.0, 0.1312], ["N", 0.1667, 0.1667, 0.1312], ["N", 0.3333, 0.5, 0.1312], ["N", 0.5, 0.8333, 0.1312], ["N", 0.5, 0.3333, 0.1312], ["N", 0.6667, 0.6667, 0.1312], ["N", 0.8333, 1.0, 0.1312], ["N", 0.6667, 0.1667, 0.1312], ["N", 0.8333, 0.5, 0.1312], ["N", 0.0, 0.8333, 0.1312], ["N", 1.0, 0.3333, 0.1312], ["Ga", 0.1667, 0.6667, 0.1752], ["Ga", 0.3333, 1.0, 0.1752], ["Ga", 0.1667, 0.1667, 0.1752], ["Ga", 0.3333, 0.5, 0.1752], ["Ga", 0.5, 0.8333, 0.1752], ["Ga", 0.5, 0.3333, 0.1752], ["Ga", 0.6667, 0.6667, 0.1752], ["Ga", 0.8333, 1.0, 0.1752], ["Ga", 0.6667, 0.1667, 0.1752], ["Ga", 0.8333, 0.5, 0.1752], ["Ga", 0.0, 0.8333, 0.1752], ["Ga", 1.0, 0.3333, 0.1752], ["N", 0.0, 0.5, 0.1896], ["N", 0.1667, 0.8333, 0.1896], ["N", 0.0, 0.0, 0.1896], ["N", 0.1667, 0.3333, 0.1896], ["N", 0.3333, 0.6667, 0.1896], ["N", 0.3333, 0.1667, 0.1896], ["N", 0.5, 0.5, 0.1896], ["N", 0.6667, 0.8333, 0.1896], ["N", 0.5, 0.0, 0.1896], ["N", 0.6667, 0.3333, 0.1896], ["N", 0.8333, 0.6667, 0.1896], ["N", 0.8333, 0.1667, 0.1896], ["Ga", 0.0, 0.5, 0.2336], ["Ga", 0.1667, 0.8333, 0.2336], ["Ga", 0.0, 0.0, 0.2336], ["Ga", 0.1667, 0.3333, 0.2336], ["Ga", 0.3333, 0.6667, 0.2336], ["Ga", 0.3333, 0.1667, 0.2336], ["Ga", 0.5, 0.5, 0.2336], ["Ga", 0.6667, 0.8333, 0.2336], ["Ga", 0.5, 0.0, 0.2336], ["Ga", 0.6667, 0.3333, 0.2336], ["Ga", 0.8333, 0.6667, 0.2336], ["Ga", 0.8333, 0.1667, 0.2336], ["N", 0.1667, 0.6667, 0.248], ["N", 0.3333, 1.0, 0.248], ["N", 0.1667, 0.1667, 0.248], ["N", 0.3333, 0.5, 0.248], ["N", 0.5, 0.8333, 0.248], ["N", 0.5, 0.3333, 0.248], ["N", 0.6667, 0.6667, 0.248], ["N", 0.8333, 1.0, 0.248], ["N", 0.6667, 0.1667, 0.248], ["N", 0.8333, 0.5, 0.248], ["N", 0.0, 0.8333, 0.248], ["N", 1.0, 0.3333, 0.248], ["H", 0.3333, 1.0, 0.2709], ["H", 0.1667, 0.1667, 0.2709], ["H", 0.3333, 0.5, 0.2709], ["H", 0.5, 0.8333, 0.2709], ["H", 0.6667, 0.6667, 0.2709], ["H", 0.6667, 0.1667, 0.2709], ["H", 0.8333, 0.5, 0.2709], ["H", 0.0, 0.8333, 0.2709], ["H", 1.0, 0.3333, 0.2709], ["Zr", 0.6887, 0.7166, 0.8161], ["O", 0.6252, 0.8251, 0.7877], ["O", 0.7116, 0.5535, 0.904], ["O", 0.4929, 0.5, 0.6742], ["Mg", 0.6234, 0.9755, 0.8158], ["Zr", 0.16, 0.5679, 0.8206], ["O", 0.2955, 0.7318, 0.8533], ["O", 0.6812, 0.3522, 0.9605], ["Zr", 0.3535, 0.0774, 0.8089], ["O", 0.1711, 0.3667, 0.6726], ["O", 0.2111, 0.5323, 0.8994], ["O", 0.7957, 0.0886, 0.8436], ["O", 0.5278, 0.6776, 0.7205], ["O", 0.9937, 0.5121, 0.6732], ["Mg", 0.7703, 0.9037, 0.8733], ["O", 0.4222, 0.2555, 0.8398], ["O", 0.1342, 0.0427, 0.7359], ["O", 0.6799, 0.0356, 0.725], ["O", 0.1849, 0.8435, 0.6698], ["Zr", 0.832, 0.4947, 0.9327], ["O", 0.7635, 0.032, 0.906], ["O", 0.1703, 0.8168, 0.9586], ["O", 0.7148, 0.3698, 0.7806], ["O", 0.1994, 0.9517, 0.8998], ["O", 0.5347, 0.558, 0.7883], ["O", 0.2051, 0.9567, 0.8431], ["O", 0.2907, 0.689, 0.7875], ["Mg", 0.8435, 0.0354, 0.7489], ["O", 0.5226, 0.0034, 0.6718], ["Mg", 0.9939, 0.4839, 0.7504], ["Zr", 0.3397, 0.3179, 0.9315], ["O", 0.5952, 0.7931, 0.8462], ["O", 0.1409, 0.5178, 0.7185], ["O", 0.326, 0.6616, 0.9607], ["Zr", 0.7661, 0.1957, 0.8785], ["O", 0.541, 0.1988, 0.7227], ["O", 0.0384, 0.0009, 0.6722], ["Zr", 0.1842, 0.6434, 0.9328], ["O", 0.9599, 0.2714, 0.9009], ["O", 0.55, 0.0608, 0.8955], ["O", 0.6069, 0.7675, 0.902], ["O", 0.0052, 0.5053, 0.9577], ["O", 0.5972, 0.533, 0.8426], ["Zr", 0.7146, 0.7046, 0.7012], ["Mg", 0.7427, 0.5437, 0.7626], ["Mg", 0.8317, 0.5031, 0.6973], ["O", 0.995, 0.4095, 0.7904], ["O", 0.0159, 0.222, 0.731], ["Mg", 0.3005, 0.8602, 0.7608], ["O", 0.6673, 0.3435, 0.6719], ["O", 0.4049, 0.8037, 0.7356], ["O", 0.16, 0.2932, 0.9561], ["O", 0.0153, 0.9895, 0.9587], ["O", 0.8373, 0.1904, 0.6704], ["O", 0.6465, 0.8121, 0.9581], ["Zr", 0.1347, 0.3491, 0.8755], ["O", 0.999, 0.0905, 0.781], ["Zr", 0.391, 0.3935, 0.8149], ["Zr", 0.9923, 0.3281, 0.6969], ["Zr", 0.5006, 0.3301, 0.6995], ["O", 0.3556, 0.164, 0.6711], ["Zr", 0.0453, 0.8505, 0.9308], ["O", 0.772, 0.1278, 0.7844], ["O", 0.4633, 0.2714, 0.904], ["O", 0.9309, 0.6229, 0.7416], ["O", 0.0151, 0.3758, 0.8452], ["O", 0.9041, 0.8643, 0.8453], ["O", 0.3839, 0.8009, 0.907], ["O", 0.8495, 0.7201, 0.7904], ["O", 0.8282, 0.6603, 0.6729], ["Zr", 0.5348, 0.8691, 0.7002], ["Mg", 0.168, 0.6875, 0.6951], ["O", 0.8341, 0.3385, 0.7233], ["Zr", 0.1844, 0.2403, 0.7558], ["Mg", 0.0191, 0.795, 0.8204], ["Zr", 0.0137, 0.8357, 0.7526], ["O", 0.527, 0.0231, 0.9584], ["O", 0.826, 0.6696, 0.9559], ["Zr", 0.6019, 0.3858, 0.8717], ["O", 0.8413, 0.8419, 0.7323], ["O", 0.0861, 0.1756, 0.846], ["Mg", 0.5359, 0.1885, 0.9348], ["O", 0.7372, 0.3329, 0.905], ["O", 0.7189, 0.321, 0.8488], ["Zr", 0.5804, 0.9219, 0.9286], ["O", 0.3656, 0.185, 0.9584], ["O", 0.6609, 0.5105, 0.7214], ["O", 0.311, 0.4928, 0.8462], ["O", 0.1699, 0.8374, 0.7261], ["Zr", 0.0882, 0.0197, 0.8685], ["O", 0.4891, 0.4849, 0.96], ["O", 0.8468, 0.1389, 0.9607], ["Zr", 0.4462, 0.6767, 0.7643], ["Zr", 0.9688, 0.1251, 0.9317], ["Zr", 0.6596, 0.1932, 0.7579], ["Zr", 0.3533, 0.9244, 0.8724], ["Zr", 0.9679, 0.2131, 0.8096], ["O", 0.3468, 0.6822, 0.6758], ["Zr", 0.6218, 0.6347, 0.9312], ["O", 0.0136, 0.6646, 0.913], ["O", 0.3126, 0.4794, 0.7498], ["O", 0.167, 0.2052, 0.9015], ["Zr", 0.1904, 0.0038, 0.6941], ["O", 0.3405, 0.23, 0.7841], ["O", 0.4686, 0.0441, 0.7774], ["Mg", 0.8481, 0.4244, 0.8156], ["O", 0.4365, 0.506, 0.9045], ["O", 0.3219, 0.3096, 0.7167], ["O", 0.1665, 0.8975, 0.7868], ["O", 0.014, 0.6174, 0.825], ["Mg", 0.6731, 0.1795, 0.6917], ["O", 0.4708, 0.014, 0.8359], ["O", 0.9438, 0.942, 0.903], ["Zr", 0.4207, 0.6592, 0.8768], ["O", 0.6695, 0.8281, 0.6732], ["O", 0.1933, 0.3453, 0.7984], ["Zr", 0.3261, 0.502, 0.7036]]}, "structure_after_r2scan": {"lattice_angstrom": [[9.567, 5.524, 0.0], [-9.567, 5.524, 0.0], [0.0, 0.0, 44.479]], "sites_fractional": [["Ga", 0.9979, 0.5031, 0.6314], ["Ga", 0.1675, 0.8352, 0.6291], ["Ga", 0.0032, 0.0014, 0.6316], ["Ga", 0.1673, 0.3381, 0.6307], ["Ga", 0.3346, 0.6704, 0.6327], ["Ga", 0.3357, 0.1687, 0.6292], ["Ga", 0.4993, 0.5032, 0.6317], ["Ga", 0.6679, 0.8358, 0.6309], ["Ga", 0.4996, 0.0021, 0.6303], ["Ga", 0.6673, 0.3375, 0.6301], ["Ga", 0.8346, 0.6684, 0.6311], ["Ga", 0.8326, 0.1695, 0.6294], ["N", 0.168, 0.667, 0.6168], ["N", 0.335, 0.0023, 0.6153], ["N", 0.1683, 0.1713, 0.6168], ["N", 0.3347, 0.5047, 0.617], ["N", 0.5007, 0.8347, 0.6168], ["N", 0.5005, 0.3381, 0.6163], ["N", 0.6667, 0.6683, 0.617], ["N", 0.8356, 0.002, 0.6172], ["N", 0.6653, 0.1694, 0.6158], ["N", 0.8332, 0.5028, 0.616], ["N", 0.9992, 0.8339, 0.616], ["N", 0.0008, 0.3373, 0.6162], ["Ga", 0.1671, 0.6662, 0.5728], ["Ga", 0.3339, 0.0003, 0.572], ["Ga", 0.1667, 0.1674, 0.5727], ["Ga", 0.3338, 0.5011, 0.573], ["Ga", 0.4998, 0.8331, 0.5728], ["Ga", 0.5003, 0.3344, 0.5725], ["Ga", 0.6668, 0.6666, 0.5729], ["Ga", 0.8339, 0.0, 0.5728], ["Ga", 0.6662, 0.167, 0.5723], ["Ga", 0.8337, 0.5006, 0.5724], ["Ga", 0.9995, 0.8332, 0.5725], ["Ga", 0.0005, 0.3345, 0.5725], ["N", 0.0, 0.5, 0.558], ["N", 0.1667, 0.8333, 0.558], ["N", 0.0, 0.0, 0.558], ["N", 0.1667, 0.3333, 0.558], ["N", 0.3333, 0.6667, 0.558], ["N", 0.3333, 0.1667, 0.558], ["N", 0.5, 0.5, 0.558], ["N", 0.6667, 0.8333, 0.558], ["N", 0.5, 0.0, 0.558], ["N", 0.6667, 0.3333, 0.558], ["N", 0.8333, 0.6667, 0.558], ["N", 0.8333, 0.1667, 0.558], ["Ga", 0.0, 0.5, 0.514], ["Ga", 0.1667, 0.8333, 0.514], ["Ga", 0.0, 0.0, 0.514], ["Ga", 0.1667, 0.3333, 0.514], ["Ga", 0.3333, 0.6667, 0.514], ["Ga", 0.3333, 0.1667, 0.514], ["Ga", 0.5, 0.5, 0.514], ["Ga", 0.6667, 0.8333, 0.514], ["Ga", 0.5, 0.0, 0.514], ["Ga", 0.6667, 0.3333, 0.514], ["Ga", 0.8333, 0.6667, 0.514], ["Ga", 0.8333, 0.1667, 0.514], ["N", 0.1667, 0.6667, 0.4996], ["N", 0.3333, 1.0, 0.4996], ["N", 0.1667, 0.1667, 0.4996], ["N", 0.3333, 0.5, 0.4996], ["N", 0.5, 0.8333, 0.4996], ["N", 0.5, 0.3333, 0.4996], ["N", 0.6667, 0.6667, 0.4996], ["N", 0.8333, 1.0, 0.4996], ["N", 0.6667, 0.1667, 0.4996], ["N", 0.8333, 0.5, 0.4996], ["N", 0.0, 0.8333, 0.4996], ["N", 1.0, 0.3333, 0.4996], ["Ga", 0.1667, 0.6667, 0.4556], ["Ga", 0.3333, 1.0, 0.4556], ["Ga", 0.1667, 0.1667, 0.4556], ["Ga", 0.3333, 0.5, 0.4556], ["Ga", 0.5, 0.8333, 0.4556], ["Ga", 0.5, 0.3333, 0.4556], ["Ga", 0.6667, 0.6667, 0.4556], ["Ga", 0.8333, 1.0, 0.4556], ["Ga", 0.6667, 0.1667, 0.4556], ["Ga", 0.8333, 0.5, 0.4556], ["Ga", 0.0, 0.8333, 0.4556], ["Ga", 1.0, 0.3333, 0.4556], ["N", 0.0, 0.5, 0.4412], ["N", 0.1667, 0.8333, 0.4412], ["N", 0.0, 0.0, 0.4412], ["N", 0.1667, 0.3333, 0.4412], ["N", 0.3333, 0.6667, 0.4412], ["N", 0.3333, 0.1667, 0.4412], ["N", 0.5, 0.5, 0.4412], ["N", 0.6667, 0.8333, 0.4412], ["N", 0.5, 0.0, 0.4412], ["N", 0.6667, 0.3333, 0.4412], ["N", 0.8333, 0.6667, 0.4412], ["N", 0.8333, 0.1667, 0.4412], ["Ga", 0.0, 0.5, 0.3972], ["Ga", 0.1667, 0.8333, 0.3972], ["Ga", 0.0, 0.0, 0.3972], ["Ga", 0.1667, 0.3333, 0.3972], ["Ga", 0.3333, 0.6667, 0.3972], ["Ga", 0.3333, 0.1667, 0.3972], ["Ga", 0.5, 0.5, 0.3972], ["Ga", 0.6667, 0.8333, 0.3972], ["Ga", 0.5, 0.0, 0.3972], ["Ga", 0.6667, 0.3333, 0.3972], ["Ga", 0.8333, 0.6667, 0.3972], ["Ga", 0.8333, 0.1667, 0.3972], ["N", 0.1667, 0.6667, 0.3829], ["N", 0.3333, 1.0, 0.3829], ["N", 0.1667, 0.1667, 0.3829], ["N", 0.3333, 0.5, 0.3829], ["N", 0.5, 0.8333, 0.3829], ["N", 0.5, 0.3333, 0.3829], ["N", 0.6667, 0.6667, 0.3829], ["N", 0.8333, 1.0, 0.3829], ["N", 0.6667, 0.1667, 0.3829], ["N", 0.8333, 0.5, 0.3829], ["N", 0.0, 0.8333, 0.3829], ["N", 1.0, 0.3333, 0.3829], ["H", 0.3333, 1.0, 0.3599], ["H", 0.1667, 0.1667, 0.3599], ["H", 0.3333, 0.5, 0.3599], ["H", 0.5, 0.8333, 0.3599], ["H", 0.6667, 0.6667, 0.3599], ["H", 0.6667, 0.1667, 0.3599], ["H", 0.8333, 0.5, 0.3599], ["H", 0.0, 0.8333, 0.3599], ["H", 1.0, 0.3333, 0.3599], ["Ga", 0.9994, 0.4973, 1.0], ["Ga", 0.1679, 0.8299, 0.0002], ["Ga", 0.0005, 0.9972, 0.0004], ["Ga", 0.1627, 0.3264, 0.9978], ["Ga", 0.3327, 0.664, 0.001], ["Ga", 0.3341, 0.1649, 0.9996], ["Ga", 0.496, 0.4937, 0.0017], ["Ga", 0.6641, 0.8307, 0.9997], ["Ga", 0.5014, 0.0011, 1.0], ["Ga", 0.6665, 0.3334, 0.0012], ["Ga", 0.831, 0.666, 0.9991], ["Ga", 0.832, 0.1623, 0.0008], ["N", 0.165, 0.6634, 0.0149], ["N", 0.3331, 0.9979, 0.014], ["N", 0.1669, 0.1639, 0.0142], ["N", 0.3284, 0.494, 0.0141], ["N", 0.4995, 0.8332, 0.0144], ["N", 0.4991, 0.3302, 0.0155], ["N", 0.6643, 0.6636, 0.014], ["N", 0.8321, 0.994, 0.0147], ["N", 0.6678, 0.1666, 0.0148], ["N", 0.8348, 0.502, 0.0142], ["N", 0.9993, 0.8295, 0.0139], ["N", 0.0001, 0.3312, 0.0138], ["Ga", 0.1663, 0.6663, 0.0584], ["Ga", 0.3335, 0.0, 0.0581], ["Ga", 0.1671, 0.1668, 0.058], ["Ga", 0.3319, 0.4986, 0.0581], ["Ga", 0.5002, 0.8337, 0.0582], ["Ga", 0.4998, 0.3326, 0.0588], ["Ga", 0.6669, 0.6667, 0.0582], ["Ga", 0.8332, 0.9989, 0.0583], ["Ga", 0.6669, 0.1667, 0.0584], ["Ga", 0.834, 0.5008, 0.0581], ["Ga", 0.9999, 0.8327, 0.058], ["Ga", 0.0008, 0.3333, 0.0579], ["N", 0.0, 0.5, 0.0728], ["N", 0.1667, 0.8333, 0.0728], ["N", 0.0, 0.0, 0.0728], ["N", 0.1667, 0.3333, 0.0728], ["N", 0.3333, 0.6667, 0.0728], ["N", 0.3333, 0.1667, 0.0728], ["N", 0.5, 0.5, 0.0728], ["N", 0.6667, 0.8333, 0.0728], ["N", 0.5, 0.0, 0.0728], ["N", 0.6667, 0.3333, 0.0728], ["N", 0.8333, 0.6667, 0.0728], ["N", 0.8333, 0.1667, 0.0728], ["Ga", 0.0, 0.5, 0.1168], ["Ga", 0.1667, 0.8333, 0.1168], ["Ga", 0.0, 0.0, 0.1168], ["Ga", 0.1667, 0.3333, 0.1168], ["Ga", 0.3333, 0.6667, 0.1168], ["Ga", 0.3333, 0.1667, 0.1168], ["Ga", 0.5, 0.5, 0.1168], ["Ga", 0.6667, 0.8333, 0.1168], ["Ga", 0.5, 0.0, 0.1168], ["Ga", 0.6667, 0.3333, 0.1168], ["Ga", 0.8333, 0.6667, 0.1168], ["Ga", 0.8333, 0.1667, 0.1168], ["N", 0.1667, 0.6667, 0.1312], ["N", 0.3333, 1.0, 0.1312], ["N", 0.1667, 0.1667, 0.1312], ["N", 0.3333, 0.5, 0.1312], ["N", 0.5, 0.8333, 0.1312], ["N", 0.5, 0.3333, 0.1312], ["N", 0.6667, 0.6667, 0.1312], ["N", 0.8333, 1.0, 0.1312], ["N", 0.6667, 0.1667, 0.1312], ["N", 0.8333, 0.5, 0.1312], ["N", 0.0, 0.8333, 0.1312], ["N", 1.0, 0.3333, 0.1312], ["Ga", 0.1667, 0.6667, 0.1752], ["Ga", 0.3333, 1.0, 0.1752], ["Ga", 0.1667, 0.1667, 0.1752], ["Ga", 0.3333, 0.5, 0.1752], ["Ga", 0.5, 0.8333, 0.1752], ["Ga", 0.5, 0.3333, 0.1752], ["Ga", 0.6667, 0.6667, 0.1752], ["Ga", 0.8333, 1.0, 0.1752], ["Ga", 0.6667, 0.1667, 0.1752], ["Ga", 0.8333, 0.5, 0.1752], ["Ga", 0.0, 0.8333, 0.1752], ["Ga", 1.0, 0.3333, 0.1752], ["N", 0.0, 0.5, 0.1896], ["N", 0.1667, 0.8333, 0.1896], ["N", 0.0, 0.0, 0.1896], ["N", 0.1667, 0.3333, 0.1896], ["N", 0.3333, 0.6667, 0.1896], ["N", 0.3333, 0.1667, 0.1896], ["N", 0.5, 0.5, 0.1896], ["N", 0.6667, 0.8333, 0.1896], ["N", 0.5, 0.0, 0.1896], ["N", 0.6667, 0.3333, 0.1896], ["N", 0.8333, 0.6667, 0.1896], ["N", 0.8333, 0.1667, 0.1896], ["Ga", 0.0, 0.5, 0.2336], ["Ga", 0.1667, 0.8333, 0.2336], ["Ga", 0.0, 0.0, 0.2336], ["Ga", 0.1667, 0.3333, 0.2336], ["Ga", 0.3333, 0.6667, 0.2336], ["Ga", 0.3333, 0.1667, 0.2336], ["Ga", 0.5, 0.5, 0.2336], ["Ga", 0.6667, 0.8333, 0.2336], ["Ga", 0.5, 0.0, 0.2336], ["Ga", 0.6667, 0.3333, 0.2336], ["Ga", 0.8333, 0.6667, 0.2336], ["Ga", 0.8333, 0.1667, 0.2336], ["N", 0.1667, 0.6667, 0.248], ["N", 0.3333, 1.0, 0.248], ["N", 0.1667, 0.1667, 0.248], ["N", 0.3333, 0.5, 0.248], ["N", 0.5, 0.8333, 0.248], ["N", 0.5, 0.3333, 0.248], ["N", 0.6667, 0.6667, 0.248], ["N", 0.8333, 1.0, 0.248], ["N", 0.6667, 0.1667, 0.248], ["N", 0.8333, 0.5, 0.248], ["N", 0.0, 0.8333, 0.248], ["N", 1.0, 0.3333, 0.248], ["H", 0.3333, 1.0, 0.2709], ["H", 0.1667, 0.1667, 0.2709], ["H", 0.3333, 0.5, 0.2709], ["H", 0.5, 0.8333, 0.2709], ["H", 0.6667, 0.6667, 0.2709], ["H", 0.6667, 0.1667, 0.2709], ["H", 0.8333, 0.5, 0.2709], ["H", 0.0, 0.8333, 0.2709], ["H", 1.0, 0.3333, 0.2709], ["Zr", 0.6755, 0.7108, 0.8159], ["O", 0.6118, 0.8204, 0.7877], ["O", 0.6999, 0.549, 0.9042], ["O", 0.488, 0.499, 0.6741], ["Mg", 0.6126, 0.9716, 0.8157], ["Zr", 0.1478, 0.563, 0.8206], ["O", 0.283, 0.7265, 0.853], ["O", 0.6737, 0.3491, 0.9604], ["Zr", 0.3409, 0.073, 0.8088], ["O", 0.1651, 0.3664, 0.6722], ["O", 0.1986, 0.5282, 0.8994], ["O", 0.7832, 0.0844, 0.8435], ["O", 0.5203, 0.6766, 0.7207], ["O", 0.9877, 0.511, 0.6729], ["Mg", 0.7578, 0.8992, 0.8732], ["O", 0.4091, 0.2502, 0.8401], ["O", 0.1267, 0.0412, 0.7357], ["O", 0.6714, 0.0341, 0.7248], ["O", 0.1807, 0.8433, 0.6698], ["Zr", 0.8221, 0.4915, 0.9323], ["O", 0.7513, 0.0267, 0.9062], ["O", 0.1592, 0.8145, 0.9584], ["O", 0.7033, 0.3662, 0.7803], ["O", 0.185, 0.9451, 0.8994], ["O", 0.5168, 0.5543, 0.789], ["O", 0.1923, 0.9528, 0.8428], ["O", 0.2754, 0.6813, 0.7868], ["Mg", 0.8371, 0.0353, 0.748], ["O", 0.5181, 0.0018, 0.6716], ["Mg", 0.9877, 0.4827, 0.7504], ["Zr", 0.3294, 0.3141, 0.9316], ["O", 0.5831, 0.7864, 0.8462], ["O", 0.1339, 0.5164, 0.7183], ["O", 0.3185, 0.6625, 0.9603], ["Zr", 0.7528, 0.1896, 0.8787], ["O", 0.5333, 0.1958, 0.7223], ["O", 0.033, 0.9996, 0.672], ["Zr", 0.1739, 0.6416, 0.9325], ["O", 0.9478, 0.2647, 0.9004], ["O", 0.538, 0.0552, 0.8953], ["O", 0.593, 0.7628, 0.902], ["O", 0.9965, 0.5032, 0.9576], ["O", 0.5888, 0.5267, 0.8422], ["Zr", 0.706, 0.7009, 0.7011], ["Mg", 0.7363, 0.5411, 0.7623], ["Mg", 0.8254, 0.5014, 0.6973], ["O", 0.9818, 0.404, 0.7902], ["O", 0.0096, 0.2219, 0.7304], ["Mg", 0.2903, 0.8569, 0.7606], ["O", 0.6616, 0.342, 0.6718], ["O", 0.3949, 0.8006, 0.7352], ["O", 0.1516, 0.2904, 0.9562], ["O", 0.0062, 0.9871, 0.9587], ["O", 0.8318, 0.1905, 0.6701], ["O", 0.638, 0.8094, 0.958], ["Zr", 0.1233, 0.3446, 0.8756], ["O", 0.9894, 0.0886, 0.7805], ["Zr", 0.3771, 0.388, 0.8153], ["Zr", 0.9858, 0.3284, 0.6967], ["Zr", 0.4943, 0.3275, 0.6993], ["O", 0.3499, 0.162, 0.6709], ["Zr", 0.0315, 0.8458, 0.9308], ["O", 0.7615, 0.1242, 0.7842], ["O", 0.4523, 0.2675, 0.904], ["O", 0.9234, 0.6208, 0.7416], ["O", 0.0056, 0.3726, 0.845], ["O", 0.8939, 0.8619, 0.8453], ["O", 0.3709, 0.7972, 0.9066], ["O", 0.8373, 0.7169, 0.7901], ["O", 0.8208, 0.6583, 0.6728], ["Zr", 0.5274, 0.8669, 0.7001], ["Mg", 0.1623, 0.6864, 0.6949], ["O", 0.8275, 0.3369, 0.7231], ["Zr", 0.1766, 0.2383, 0.7553], ["Mg", 0.0071, 0.7906, 0.8203], ["Zr", 0.0048, 0.8337, 0.7524], ["O", 0.5187, 0.0202, 0.9585], ["O", 0.8192, 0.6678, 0.9557], ["Zr", 0.5902, 0.3798, 0.8714], ["O", 0.8333, 0.8396, 0.7318], ["O", 0.0756, 0.1726, 0.8457], ["Mg", 0.5257, 0.1856, 0.935], ["O", 0.7269, 0.3304, 0.9043], ["O", 0.7055, 0.3138, 0.8482], ["Zr", 0.5674, 0.9168, 0.9284], ["O", 0.357, 0.1821, 0.9585], ["O", 0.6542, 0.5081, 0.7212], ["O", 0.2994, 0.4884, 0.8463], ["O", 0.1605, 0.8352, 0.7258], ["Zr", 0.0759, 0.0155, 0.8682], ["O", 0.4814, 0.4811, 0.9599], ["O", 0.8389, 0.1373, 0.9607], ["Zr", 0.4345, 0.6728, 0.7642], ["Zr", 0.9577, 0.1208, 0.9315], ["Zr", 0.6496, 0.1893, 0.758], ["Zr", 0.3395, 0.9193, 0.8722], ["Zr", 0.9574, 0.2099, 0.8093], ["O", 0.3412, 0.6802, 0.6754], ["Zr", 0.6115, 0.632, 0.9312], ["O", 0.0032, 0.6603, 0.9128], ["O", 0.3037, 0.4751, 0.749], ["O", 0.1557, 0.201, 0.9017], ["Zr", 0.1845, 0.0029, 0.6941], ["O", 0.3289, 0.2267, 0.7844], ["O", 0.4567, 0.0426, 0.777], ["Mg", 0.8353, 0.4205, 0.8154], ["O", 0.4242, 0.5023, 0.9047], ["O", 0.3153, 0.3063, 0.7161], ["O", 0.1555, 0.8941, 0.7866], ["O", 0.002, 0.6129, 0.8244], ["Mg", 0.6675, 0.1777, 0.6918], ["O", 0.4567, 0.0074, 0.8356], ["O", 0.9317, 0.9379, 0.903], ["Zr", 0.4073, 0.6543, 0.877], ["O", 0.6617, 0.8247, 0.6731], ["O", 0.1824, 0.3434, 0.7979], ["Zr", 0.3194, 0.4996, 0.7032]]}, "definitions": "The barrier for holes is the channel's valence edge less the insulator's, and that for electrons is the insulator's conduction edge less the channel's. By our own rule, the glass's valence edge passes over one filled level for every 20 anions, which in oxides usually puts it 0.2 to 0.7 eV under the highest, and with nitrogen can put it further. Its conduction edge passes over up to as many empty levels that are spread over fewer than ten atoms.", "notes_on_the_results": {"known_limit": "Against 12 measured cases on GaN and SiC, ten of this method's conduction edges were within about 0.8 eV, as often high as low. MgO's was about 3 eV too low, and that of an oxide of Al and Ti 1.5 eV too high. So a change in the barrier for electrons between insulators was no better than predicting none. "}, "run_times": ["r²SCAN and HSE06 on the channel's crystal (4 atoms): 11 s on 16 vCPUs (Intel Xeon).", "melt, quench and vibrations of the glass with PET-MAD, 6 runs (108 atoms): 1,157 to 1,258 s each on 4 vCPUs (Intel Xeon).", "r²SCAN relaxation of the glass in the DFT code, 6 runs (108 atoms): 94 to 515 s each on 16 vCPUs (AMD EPYC, Intel Xeon).", "levels of the glass in the DFT code, once with HSE06 and twice with dielectric-dependent PBE0, 6 runs (108 atoms): 250 to 481 s each on 16 vCPUs (AMD EPYC).", "melt and quench of the insulator on the channel with PET-MAD, 10 runs (285 atoms): 736 to 1,942 s each on 16 vCPUs (AMD EPYC, Intel Xeon).", "r²SCAN relaxation of the stack in the DFT code, 10 runs (375 atoms): 275 to 1,106 s each on 16 vCPUs (AMD EPYC, Intel Xeon)."]}